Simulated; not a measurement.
{"formula": "Bi2MgVO6", "space_group": "P2_1/c", "property": "Bader charges", "method": {"name": "r²SCAN+U (U = 1 eV on V), with Bader's analysis of the density", "program": "our DFT code", "known_error": "In our tests on over 100 crystals, our DFT code's and VASP's mean charges of an element differed by 0.01 e in the median, and by about 0.3 e at most, in perchlorates, where our DFT code's match a calculation with all the electrons."}, "notes": ["Sites are numbered by element in the order of the structure's list, and are given only where an element's atoms differ by 0.05 e or more.", "A Bader charge is not an oxidation state: in a salt it's usually smaller, and in an alloy it also counts how the atoms share the space.", "Our own script averages the atoms' charges, and gives any maximum of the density on a bond between two like atoms of a non-metal or metalloid to those atoms.", "The values leave out spin–orbit coupling.", "The remaining notes are on the crystal's structure and ground state.", "r²SCAN+U can choose the wrong magnetic order, or give one to a crystal that really has none.", "A U can give moments to a compound with one d electron that really has none, as it does the metal SrVO₃, and VO₂, whose ions really pair."], "values": {"mean_charges_e": {"Bi": 1.96, "Mg": 1.76, "V": 2.19, "O": -1.31}, "charges_of_unlike_sites_e": {"O1": -1.33, "O2": -1.33, "O3": -1.28}, "mean_basin_volumes_Å3": {"Bi": 16.9, "Mg": 4.6, "V": 6.8, "O": 12.6}}, "structure": {"cell": {"a": 5.38, "b": 5.692, "c": 9.525, "beta": 124}, "sites": [["Bi", "4e", 0.225, 0.061, 0.7284], ["Mg", "2a", 0, 0, 0], ["V", "2d", 0.5, 0, 0.5], ["O", "4e", 0.1677, 0.0341, 0.2545], ["O", "4e", 0.2087, 0.6832, 0.0245], ["O", "4e", 0.3611, 0.2309, 0.0457]], "relaxed_in": "r²SCAN+U (U = 1 eV on V)", "starting_structure": "a calculated one from the Alexandria database"}, "ground_state": {"method": "r²SCAN+U", "program": "our DFT code", "energy_above_hull_meV_per_atom": 54, "magnetic_order": "ferromagnetic"}, "run_times": {"this_property": ["Our DFT code, r²SCAN+U single point with Bader charges (20 atoms, 192 k-points, spin-polarised): 56 s on 16 vCPUs (AMD EPYC)."]}}